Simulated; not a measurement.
{"formula": "Ag2GeTeS2", "space_group": "Imm2", "property": "electric field gradients and quadrupole couplings", "method": {"name": "r²SCAN+rVV10", "program": "dft", "known_error": "In our tests on 74 crystals, 83 quadrupole couplings of various elements lay typically 10% from the measured ones, and within 25% four times in five, though small ones can be far off."}, "notes": ["The gradients are for atoms at rest. Vzz is the tensor's principal value of largest size. A coupling is the size of eQVzz/h, for the isotope's tabulated quadrupole moment Q (Stone, IAEA, INDC(NDS)-0833, 2021).", "Spin–orbit coupling is left out, which can move the gradients at and beside Te. In our tests it moved some heavy elements' by next to nothing, and Bi's in Bi₂Se₃ by over half.", "The remaining notes are on the crystal's structure and ground state.", "The ground state's two gaps alone don't show whether spin–orbit coupling has inverted the bands.", "r²SCAN+rVV10 puts Cu's and Ag's filled d levels too high, so such a compound's gap is typically 0.6 to 1.1 eV too narrow, and can close."], "values": {"sites": {"Ag": {"Vzz_1e21_V_per_m2": 6.17, "asymmetry": 0.47}, "Ge": {"Vzz_1e21_V_per_m2": -6.96, "asymmetry": 0.64, "isotope": "73Ge", "quadrupole_coupling_size_MHz": 33.0, "highest_NQR_line_MHz": 5.31}, "Te": {"Vzz_1e21_V_per_m2": -51.9, "asymmetry": 0.46}, "S": {"Vzz_1e21_V_per_m2": 13.5, "asymmetry": 0.04, "Vzz_axis": "towards a neighbouring Ge", "isotope": "33S", "quadrupole_coupling_size_MHz": 22.6, "highest_NQR_line_MHz": 11.3}}}, "structure": {"cell": {"a": 4.113, "b": 11.946, "c": 6.062}, "sites": [["Ag", "4d", 0, 0.3204, 0], ["Ge", "2a", 0, 0, 0.0779], ["Te", "2b", 0, 0.5, 0.3006], ["S", "4d", 0, 0.1576, 0.2643]], "relaxed_in": "r²SCAN+rVV10", "starting_structure": "a calculated one, made by putting other elements into a structure from the Materials Project or the Crystallography Open Database and relaxing it with the learned potential PET-OMat"}, "ground_state": {"method": "r²SCAN+rVV10", "program": "dft", "energy_above_hull_meV_per_atom": 37, "magnetic_order": "none"}, "notes_on_the_results": {"notes": ["By Löwdin's projections, S's p orbital along the axis of Vzz holds 1.31 electrons, and the two across it 1.73 each on average. These counts move charge from anions to cations, so they compare only between sites with like neighbours, and to about 0.03 electron. They can explain a change of tens of percent in a gradient, but no smaller one."]}, "run_times": {"this_property": ["r²SCAN+rVV10 single point with electric field gradients (6 atoms, 240 k-points): 13 s on 4 vCPUs (AMD EPYC).", "r²SCAN+rVV10 single point (6 atoms, 240 k-points): 16 s on 4 vCPUs (AMD EPYC).", "Together these used 1.9 vCPU-minutes."]}}